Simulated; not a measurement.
{"formula": "VCo2Ni", "space_group": "P4/mmm", "property": "magnetic moments under pressure", "method": {"name": "r²SCAN, from cells of slightly less and more volume with the shape and atoms relaxed, at 0 K", "program": "dft", "known_error": "In our tests of r²SCAN on three strongly magnetic metals, the net moment's fall with pressure was within 12% of the measured one in two of them, but three times too small in YFe₂, and in 29 crystals whose d ln m/d ln V was 1 or more, another meta-GGA found no magnetic order in half, and typically differed by a factor of two in the rest."}, "notes": ["The remaining notes are on the crystal's structure and ground state.", "r²SCAN puts the magnetic metals Cr, Fe and Co too low in energy beside many of their compounds, so one that has been made can seem unstable, most of all where that element is among its competing phases.", "r²SCAN can give a metal moments that are too large, or that the real one lacks, and can choose the wrong order."], "caution": "The crystal's structure or ground state is in some doubt; see the notes after the results.", "structure": {"cell": {"a": 3.533, "c": 3.485}, "sites": [["V", "1a", 0, 0, 0], ["Co", "2e", 0, 0.5, 0.5], ["Ni", "1c", 0.5, 0.5, 0]], "relaxed_in": "r²SCAN", "starting_structure": "a calculated one from the Alexandria database"}, "values": {"log_moment_slope_with_log_volume": 3.23, "hydrostatic_bulk_modulus_GPa": 203}, "ground_state": {"method": "r²SCAN", "program": "dft", "energy_above_hull_meV_per_atom": 21, "magnetic_order": "ferrimagnetic"}, "notes_on_the_results": {"notes": ["With 2% less and more volume (steps of 0.02 in ln V), and the shape and atoms relaxed, in the same magnetic order, the pressure changes by +4.29 and −3.82 GPa, which is a bulk modulus of 203 GPa. Each 1% of volume changes a by 0.26% and c by 0.48%.", "The integral of the spin density's size, which is 0.97 μB per atom, changes by −6.44% when squeezed and by +6.47% when stretched, so d ln m/d ln V is 3.23. The net moment changes by −0.002 and +0.003 μB per formula unit.", "The remaining notes are on the crystal's structure and ground state.", "Another structure of this formula, one from the Materials Project in space group R-3m, lies 7 meV per atom below the crystal."]}, "run_times": {"this_property": ["r²SCAN relaxation in a fixed cell, 5 runs (4 atoms, 4,732 k-points, spin-polarised, 1 step): 15 to 21 s each on 16 vCPUs (Intel Xeon), summing to 88 s."]}}